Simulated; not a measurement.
{"reaction": "Sn(acnac)2 → Sn(acnac) + acnac", "what": "Loss of acnac from bis(4-methylamino-3-penten-2-onato)tin as a radical, in the gas", "ligands": {"acnac": "4-methylamino-3-penten-2-onato"}, "about": "Each species is calculated as one uncharged molecule in vacuum, in its lowest form found, whatever its form in a real solid, liquid or vapour. Molecules are chosen to fill series, and some have never been made.", "series": ["Loss of acnac from M(acnac)2 as a radical, in the gas", "Loss of X from SnX2 as a radical, in the gas"], "method": {"program": "The DFT code, in Gaussian basis sets, with all electrons and scalar relativity (X2C).", "structures": "Shapes, conformers and spins were searched with the learned potential OrbMol-v2. The lowest few of each spin were then relaxed in PBE0-D3(BJ), which also gave the harmonic vibrations. That used x2c-TZVPPall on C and H, and the energies' basis on other atoms.", "energies": "Single points on those structures, each with a search for lower electronic states, in x2c-TZVPPall (quadruple zeta from K on) with added diffuse functions, and with no counterpoise correction. Open shells are unrestricted, and so is a singlet where that lowers it. Each species has the spin that is lowest in ωB97M-V, which is the main method. ωB97M(2) is a double hybrid.", "CCSD(T)": "On restricted Hartree–Fock orbitals, in x2c-TZVPPall, plus MP2's change on going to x2c-QZVPPall with added diffuse functions. Hf to Hg instead have cc-pwCVTZ-PP and cc-pwCVQZ-PP, with core potentials. The valence is correlated, with any shells just under it, and the rest is frozen. It isn't extrapolated to a complete basis.", "thermal_terms": "An ideal gas at 1 bar, of rigid rotors with PBE0-D3(BJ)'s unscaled harmonic vibrations. The entropy of modes under about 100 cm⁻¹ is damped by Grimme's formula. Only one conformer counts, so entropies and free energies of floppy molecules are rough. All the methods share these terms, and the spin–orbit shift.", "charges_and_bond_orders": "Intrinsic charges and spin populations come from the DFT code's own form of intrinsic atomic orbitals, and bond orders are Wiberg–Mayer indices in similar orbitals.", "spin_orbit_coupling": "Its shift is that of self-consistent two-component PBE0, in a triple-zeta basis with spin–orbit core potentials on heavy atoms. A light degenerate radical has its first-order lowering instead, and a free F, Cl or Br atom has its hydride's shift plus that lowering (an atom's from the DFT code's built-in PBE atom)."}, "check_against_measurements": "This reaction counts as unchecked, as the check had too few cases like it. On 36 measured main-group bond enthalpies (nearly all to H, halogens or alkyls, and none of them to Ga or In), ωB97M-V is off by a mean of 10 kJ/mol (3.1%), and passes the marks that were set beforehand.", "check_of_the_search": "Of 139 random reactions that were searched again, with 2.5 times the effort and other random starts, 0 of 263 species and 2 of 32 saddles came out over 4 kJ/mol lower. The largest fall in a barrier was 41 kJ/mol (13%). The reaction enthalpies moved by a mean of 0.1 kJ/mol (0.04%). That leaves out 1 whose repeat hadn't ended.", "products_less_reactants": {"enthalpy_at_298_K_kJ_per_mol": {"ωB97M-V": 327.2, "PBE0-D3(BJ)": 307.7, "r²SCAN-D4": 312.0, "ωB97M(2)": 335.6, "CCSD(T)": 328.8}, "agreement": "The 5 values agree on its sign. They span 28 kJ/mol, or 9% of ωB97M-V's.", "its_parts_kJ_per_mol": {"ωB97M-V electronic energy": 339.8, "spin–orbit shift": -1.3, "PBE0-D3(BJ) zero-point energy": -13.7, "heating to 298 K": 2.6}, "PBE0-D3(BJ)_entropy_at_298_K_J_per_mol_K": 239, "ωB97M-V_Gibbs_energy_at_1_bar_kJ_per_mol": {"298 K": 256, "500 K": 208, "700 K": 162}, "D3(BJ)_dispersion's_part_of_PBE0's_value_kJ_per_mol": 33.9}, "the_broken_bond_in_PBE0-D3(BJ)": {"ligand": "acnac", "binds": "by 2 of its 2 possible donor atoms", "distances_Å": {"Sn–N": 2.227, "Sn–O": 2.263}, "sum_of_those_bonds'_orders": 0.9, "ligand's_intrinsic_charge_e": -0.42, "ligand's_Bader_charge_e": -0.68, "electronic_energy_to_part_the_unrelaxed_fragments_kJ_per_mol": 390, "their_relaxation_afterwards_kJ_per_mol": {"the rest": -14, "the ligand": -56}}, "ceilings_on_the_rate": {"method": "A rough ceiling, as no path was searched: the equilibrium constant, times the rate at which the two products would rejoin if every collision of hard spheres 5 Å across did so, and at most kT/h. A barrier to rejoining, a change of spin or the need to line up makes the real rate lower, perhaps by powers of ten. It's the forward rate alone, in the high-pressure limit, so a small molecule at a reactor's pressure can be far slower, and a surface far faster. The rates aren't checked against measurements, and an error of 10 kJ/mol changes one 8-fold at 300 °C. The methods share their entropies, whose error can be tenfold too, and isn't in the spread.", "200 °C": {"log10_of_the_rate_per_s": {"ωB97M-V": -14.0, "PBE0-D3(BJ)": -11.9, "r²SCAN-D4": -12.3, "ωB97M(2)": -14.9, "CCSD(T)": -14.2}, "spread_across_methods_in_powers_of_ten": 3.1, "in_ωB97M-V": {"set_by": "the products' parting", "ΔH_kJ_per_mol": 326, "log10_of_the_prefactor_of_exp(−ΔH/RT)_per_s": 21.9}}, "300 °C": {"log10_of_the_rate_per_s": {"ωB97M-V": -7.8, "PBE0-D3(BJ)": -6.0, "r²SCAN-D4": -6.4, "ωB97M(2)": -8.6, "CCSD(T)": -7.9}, "spread_across_methods_in_powers_of_ten": 2.5, "in_ωB97M-V": {"set_by": "the products' parting", "ΔH_kJ_per_mol": 325, "log10_of_the_prefactor_of_exp(−ΔH/RT)_per_s": 21.8}}, "400 °C": {"log10_of_the_rate_per_s": {"ωB97M-V": -3.4, "PBE0-D3(BJ)": -1.9, "r²SCAN-D4": -2.3, "ωB97M(2)": -4.1, "CCSD(T)": -3.6}, "spread_across_methods_in_powers_of_ten": 2.2, "in_ωB97M-V": {"set_by": "the products' parting", "ΔH_kJ_per_mol": 323, "log10_of_the_prefactor_of_exp(−ΔH/RT)_per_s": 21.6}}}, "species": [{"species": "Sn(acnac)2", "name": "bis(4-methylamino-3-penten-2-onato)tin", "formula": "C12H20N2O2Sn", "spin": "singlet", "spins_tried": ["singlet", "triplet"], "starts_relaxed": {"by the learned potential": 38, "by DFT, until clearly higher": 4}, "in_PBE0-D3(BJ)": {"bonds_to_the_centre": [{"ligand": "acnac", "count": 2, "binds": "by 2 of its 2 possible donor atoms", "distances_Å": {"Sn–N": 2.227, "Sn–O": 2.263}, "sum_of_those_bonds'_orders": 0.9, "ligand's_intrinsic_charge_e": -0.42}], "angles_degrees": {"N–Sn–N": [92], "N–Sn–O": [79, 80, 81], "O–Sn–O": [150]}, "centre's_charge_e": {"intrinsic": 0.83, "Bader": 1.35}, "dipole_moment_D": 4.01, "highest_filled_level_eV": -5.98, "orbital_gap_eV": 5.12, "zero_point_energy_kJ_per_mol": 805.7, "entropy_at_298_K_J_per_mol_K": 605, "strongest_harmonic_infrared_bands_[cm⁻¹,km/mol]": [[1459, 167], [1528, 155], [1576, 781], [1636, 221], [1651, 405]], "atoms_Å": "Sn 0.000 0.000 0.000; C 1.927 -2.259 3.442; C 1.025 -1.316 2.699; N 1.369 -0.920 1.496; C 2.678 -1.282 0.992; C -0.131 -0.887 3.383; C -0.924 0.196 3.026; C -1.943 0.711 4.003; O -0.836 0.832 1.932; H 1.484 -2.553 4.391; H 2.894 -1.793 3.645; H 2.119 -3.155 2.849; H 2.805 -2.365 0.903; H 3.475 -0.898 1.635; H 2.812 -0.858 -0.002; H -0.310 -1.333 4.351; H -2.020 0.093 4.896; H -1.670 1.727 4.295; H -2.918 0.773 3.515; C -2.471 -3.647 1.130; C -1.404 -2.803 0.494; N -1.592 -1.508 0.390; C -2.883 -0.962 0.752; C -0.271 -3.489 0.011; C 0.671 -2.974 -0.870; C 1.651 -3.907 -1.523; O 0.754 -1.756 -1.214; H -2.151 -4.683 1.208; H -3.392 -3.615 0.543; H -2.712 -3.274 2.128; H -3.124 -1.127 1.807; H -3.686 -1.395 0.149; H -2.879 0.114 0.587; H -0.231 -4.551 0.210; H 1.576 -4.927 -1.147; H 1.472 -3.910 -2.600; H 2.666 -3.535 -1.372"}}, {"species": "Sn(acnac)", "name": "(4-methylamino-3-penten-2-onato)tin", "formula": "C6H10NOSn", "spin": "doublet", "⟨S²⟩_in_ωB97M-V": 0.755, "spins_tried": ["doublet", "quartet"], "starts_relaxed": {"by the learned potential": 50, "by DFT, until clearly higher": 2}, "in_PBE0-D3(BJ)": {"bonds_to_the_centre": [{"ligand": "acnac", "count": 1, "binds": "by 2 of its 2 possible donor atoms", "distances_Å": {"Sn–N": 2.209, "Sn–O": 2.132}, "sum_of_those_bonds'_orders": 1.12, "ligand's_intrinsic_charge_e": -0.33}], "angles_degrees": {"N–Sn–O": [85]}, "centre's_charge_e": {"intrinsic": 0.33, "Bader": 0.65}, "centre's_intrinsic_spin_population": 0.93, "dipole_moment_D": 3.74, "highest_filled_level_eV": -3.7, "orbital_gap_eV": 2.45, "zero_point_energy_kJ_per_mol": 400.8, "entropy_at_298_K_J_per_mol_K": 440, "strongest_harmonic_infrared_bands_[cm⁻¹,km/mol]": [[1428, 144], [1457, 67], [1516, 53], [1571, 455], [1644, 282]], "atoms_Å": "Sn 0.000 0.000 0.000; C 0.750 -3.669 2.607; C 0.150 -2.403 2.071; N 0.669 -1.850 1.005; C 1.809 -2.462 0.359; C -0.963 -1.880 2.775; C -1.690 -0.740 2.492; C -2.841 -0.366 3.376; O -1.490 0.073 1.523; H 0.217 -4.010 3.490; H 1.800 -3.519 2.871; H 0.721 -4.461 1.856; H 1.585 -3.469 -0.003; H 2.676 -2.521 1.022; H 2.097 -1.860 -0.506; H -1.280 -2.445 3.639; H -2.988 -1.072 4.191; H -2.667 0.631 3.786; H -3.750 -0.310 2.774"}}, {"species": "acnac", "name": "the neutral radical of the 4-methylamino-3-penten-2-onato ligand", "formula": "C6H10NO", "smiles": "C[N]C(C)=CC(C)=O", "spin": "doublet", "⟨S²⟩_in_ωB97M-V": 0.788}], "run_times": ["search over shapes, conformers and spins, with the learned potential OrbMol-v2, 3 runs (18 to 37 atoms): 53 to 351 s each on 4 vCPUs (AMD EPYC, Intel Xeon).", "PBE0-D3(BJ) relaxations and vibrations, in the DFT code (37 atoms): 919 s on 16 vCPUs (AMD EPYC).", "single points in four functionals, with PBE0's charges and bond orders, in the DFT code (37 atoms): 372 s on 16 vCPUs (AMD EPYC).", "PBE0-D3(BJ) relaxations and vibrations, in the DFT code, 2 runs (18 to 19 atoms): 93 to 449 s each on 8 vCPUs (AMD EPYC).", "single points in four functionals, with PBE0's charges and bond orders, in the DFT code, 2 runs (18 to 19 atoms): 47 to 232 s each on 8 vCPUs (AMD EPYC).", "PBE0 single points without and with spin–orbit coupling, in the DFT code (37 atoms): 41 s on 16 vCPUs (AMD EPYC).", "CCSD(T) in a triple-zeta basis, and MP2 in a quadruple-zeta one, in the DFT code, 2 runs (19 to 37 atoms): 59 to 118 s each on one H200.", "PBE0 single points without and with spin–orbit coupling, in the DFT code (19 atoms): 129 s on 8 vCPUs (AMD EPYC).", "PBE0 single points without and with spin–orbit coupling, in the DFT code (18 atoms): 147 s on 4 vCPUs (AMD EPYC).", "CCSD(T) in a triple-zeta basis, and MP2 in a quadruple-zeta one, in the DFT code, in which at least one calculation stopped for want of memory (18 atoms): 170 s on 16 vCPUs (AMD EPYC).", "CCSD(T) in a triple-zeta basis, and MP2 in a quadruple-zeta one, in the DFT code (18 atoms): 730 s on 32 vCPUs (AMD EPYC).", "PBE0-D3(BJ) single points of the two unrelaxed fragments, in the DFT code (19 atoms): 17 s on 16 vCPUs (AMD EPYC)."]}